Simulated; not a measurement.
{"formula": "C14H11CrNO2", "space_group": "P-1", "property": "spin–orbit splittings at the band edges", "method": {"name": "r²SCAN with spin–orbit coupling", "program": "dft", "known_error": "In our tests on 11 semiconductors with no atom heavier than tellurium, r²SCAN's split-off energies were typically 5% under the measured ones (in Carrier and Wei, arXiv:cond-mat/0403409), while its gaps are usually too narrow, and its spin splittings have had only one test against measurement (Sakano et al., arXiv:1205.3005)."}, "notes": ["The bands, and so the gap, were made self-consistent with spin–orbit coupling, with no atom moved.", "The crystal has an inversion, which with time reversal keeps every level twofold, so no band's spins are split.", "Coordinates of k are in the reciprocal axes of the conventional cell."], "caution": "The crystal's structure or ground state is in some doubt; see the notes after the results.", "values": {"r²SCAN_gap_without_the_coupling_eV": 2.0, "r²SCAN_gap_with_the_coupling_eV": 2.0, "valence_top_at": "near k = (−0.13, 0.38, 0.04)", "conduction_bottom_at": "near k = (0.15, 0.04, 0.37)", "valence_spin_splitting_meV": 0, "valence_spin_splitting_coefficient_α_eV_Å": 0, "conduction_spin_splitting_meV": 0, "conduction_spin_splitting_coefficient_α_eV_Å": 0}, "structure": {"cell": {"a": 7.48, "b": 8.264, "c": 9.599, "alpha": 90.41, "beta": 111.61, "gamma": 92.77}, "sites": [["N", "2i", 0.0955, 0.0042, 0.2699], ["H", "2i", 0.0181, 0.4031, 0.2436], ["H", "2i", 0.2646, 0.8002, 0.7424], ["H", "2i", 0.2545, 0.0531, 0.5932], ["H", "2i", 0.2696, 0.8154, 0.9266], ["H", "2i", 0.2822, 0.3561, 0.5924], ["H", "2i", 0.2968, 0.077, 0.0542], ["H", "2i", 0.3162, 0.3808, 0.0482], ["H", "2i", 0.323, 0.5186, 0.821], ["H", "2i", 0.3599, 0.9029, 0.3397], ["H", "2i", 0.3784, 0.423, 0.3423], ["H", "2i", 0.4493, 0.8354, 0.6082], ["Cr", "2i", 0.0579, 0.2193, 0.7651], ["C", "2i", 0.0024, 0.1442, 0.2428], ["C", "2i", 0.0898, 0.6921, 0.1446], ["C", "2i", 0.1001, 0.2952, 0.2674], ["C", "2i", 0.0988, 0.6925, 0.4047], ["C", "2i", 0.2144, 0.8703, 0.8165], ["C", "2i", 0.2801, 0.1233, 0.6952], ["C", "2i", 0.2809, 0.0455, 0.8261], ["C", "2i", 0.2895, 0.0165, 0.3214], ["C", "2i", 0.2941, 0.2951, 0.6945], ["C", "2i", 0.2996, 0.3061, 0.3219], ["C", "2i", 0.3024, 0.1375, 0.9561], ["C", "2i", 0.3134, 0.3093, 0.9526], ["C", "2i", 0.3174, 0.3877, 0.8241], ["C", "2i", 0.3954, 0.1629, 0.3493], ["O", "2i", 0.1883, 0.632, 0.0908], ["O", "2i", 0.1966, 0.6282, 0.5127]], "relaxed_in": "r²SCAN+rVV10", "starting_structure": "a measured one from the Crystallography Open Database"}, "ground_state": {"method": "r²SCAN+rVV10", "program": "dft", "energy_above_hull_meV_per_atom": 282, "magnetic_order": "none"}, "notes_on_the_results": {"notes": ["Without the coupling, neither edge is a threefold level that lies clear of the other bands, so no split-off energy is given.", "The remaining notes are on the crystal's structure and ground state.", "In our tests on crystals of molecules, so narrow a gap in r²SCAN+rVV10 was typically 25 to 40% narrower than HSE06's."]}, "run_times": {"this_property": ["r²SCAN single point, 2 runs (58 atoms): 7 s (3×3×3 k-mesh) and 29 s (72 k-points) on 16 vCPUs.", "r²SCAN single point with band energies, 2 runs (58 atoms, 3×3×3 k-mesh): 11 s (bands at 53 k-points) and 46 s (bands at 108 k-points) on 16 vCPUs.", "r²SCAN+SOC single point with band energies (58 atoms, 3×3×3 k-mesh, with a search for the band edges over many further k-points): 37 s on 16 vCPUs (Intel Xeon).", "Together these used 35 vCPU-minutes."]}}